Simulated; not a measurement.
{"formula": "Sb2Se3", "space_group": "Pnma", "property": "a dopant's or impurity's charge states, levels and formation energy", "of": {"defect": "C on Sb's site", "site": ["Sb", "4c", 0.3552, 0.25, 0.9615]}, "series": ["Guests on Sb's site in Sb2Se3 (Pnma)", "C on Sb's site in different crystals"], "results": {"r²SCAN+rVV10": {"method": {"name": "r²SCAN+rVV10 supercell at one k-point, searched from several starting structures in PBEsol, corrected for its size, and set against HSE06's band edges, with the energies of the states that are stable or nearly so from a larger supercell of 120 atoms at four k-points", "program": "VASP 6.6.1 for the supercells and the alignment of the band edges, and our DFT code for the host's permittivities, gap in HSE06 and competing phases, with our own scripts for the search, the relaxations and the size correction", "known_error": "As it's run here, 23 levels of single acceptors were 0.20 eV from measured ones on average, or 48% of their mean depth, and mostly too deep. It gave no value for 1 more, which may be the harder ones. The tests of the method as it's run here weren't blind: the calculation, and our rules for which values count, were refined after results on those cases had been seen, though nothing was fitted to them. With earlier builds and no larger supercell, a blind test missed our pass mark on 15 acceptors, whose depths were 0.20 eV from measured ones on average (75% of the mean depth), and mostly too large. Formation energies were checked only for 8 interstitial 3d metals in Si, and were 0.43 eV (16%) from measured ones on average, and mostly too low.", "formation_energies": "They are VASP's, all raised by 0.01 eV, which is our DFT code's difference from it on single points at a charge of +1, each with its own elements. That is because VASP's PAW files here are lighter."}, "values": {"host_band_gap_in_HSE06_eV": 1.41, "stable_charges": [1, 0, -1], "transition_levels": [{"charges": "+1/0", "above_valence_band_eV": 0.96, "below_conduction_band_eV": 0.45}, {"charges": "0/-1", "above_valence_band_eV": 1.27, "below_conduction_band_eV": 0.14}], "formation_energy_with_fermi_level_at_valence_band_top_eV": {"+1": 2.26, "0": 3.22, "-1": 4.49}, "formation_energy_with_fermi_level_in_mid_gap_eV": 2.97, "growth_for_these_energies": {"favours_the_defect": "most", "chemical_potentials_from_elements_at_0_K_eV": {"C": 0.0, "Sb": -0.71}, "in_equilibrium_with": ["elemental C", "solid SbSe₂ (structure by analogy)"]}, "unpaired_electrons": {"+1": 0, "0": 1, "-1": 0}}, "bader_charges": {"method": "Bader's partition of r²SCAN+rVV10's density in our DFT code, on VASP's structures and spins, in units of e. They are usually much smaller than formal charges.", "by_the_cell's_charge": {"+1": {"guest": -0.63, "atom_that_it_replaces": 1.0, "nearest_neighbours": [{"element": "Se", "count": 3, "mean_charge": -0.03, "in_the_perfect_crystal": -0.66}]}, "0": {"guest": -0.63, "atom_that_it_replaces": 1.0, "nearest_neighbours": [{"element": "Se", "count": 3, "mean_charge": -0.11, "in_the_perfect_crystal": -0.66}]}, "−1": {"guest": -0.67, "atom_that_it_replaces": 1.0, "nearest_neighbours": [{"element": "Se", "count": 3, "mean_charge": -0.16, "in_the_perfect_crystal": -0.66}]}}}, "second_code": {"method": "Our DFT code repeated the stable states in r²SCAN+rVV10 as single points on VASP's structures and spins, with its own PAW files and its own energies of the elements. It then searched each for a lower electronic state, with the spin free and the atoms held. The structures, the band edges, any change in a larger supercell and any hydrogen-like estimate are taken from the first calculation, so those aren't checked.", "levels_above_valence_band": {"(+1/0)": {"VASP_eV": 0.96, "dft_eV": 0.98, "difference_as_percent_of_the_gap": 1.2}, "(0/−1)": {"VASP_eV": 1.27, "dft_eV": 1.28, "difference_as_percent_of_the_gap": 0.6}}, "formation_energy_from_the_elements_in_mid_gap": {"VASP_eV": 3.66, "dft_eV": 3.68, "difference_as_percent": 0.4}, "search_by_charge": {"+1": "It found no state more than 0.05 eV lower.", "0": "It found no state more than 0.05 eV lower.", "−1": "It found no state more than 0.05 eV lower."}}, "g0w0": {"method": "Our DFT code ran G₀W₀ from r²SCAN, without spin–orbit coupling, on the host's own cell, with a k-mesh of 4×2×2, and on the defect's closed shells, with the supercell's 60 sites and one k-point. A closed shell's quasiparticle gives the level with the atoms held, and our own code corrects that for the cell's size, taking its charge as a point. VASP's energy of the relaxation that follows is added where an electron leaves, and subtracted where one arrives. A level that takes several electrons at once is the mean of its steps. These levels weren't converged in the cell's size or checked against measurements, and a d or f level can depend strongly on the functional from which G₀W₀ starts.", "host's_gap_eV": 1.41, "levels": {"(+1/0)": {"r²SCAN+rVV10's_level_as_percent_of_HSE06's_gap": 68, "G₀W₀'s_level_above_its_valence_band_eV": 1.05, "as_percent_of_its_gap": 74, "steps": [{"from_charge": 1, "to_charge": 0, "G₀W₀'s_level_with_the_atoms_held_eV": 1.32, "r²SCAN+rVV10's_relaxation_energy_eV": 0.29, "change_in_a_larger_supercell_eV": 0.02}]}}}}, "HSE06": {"method": {"name": "HSE06 supercell at one k-point, with the atoms relaxed from where r²SCAN+rVV10 left them after a search in PBEsol, and corrected for its size, with r²SCAN+rVV10's changes of energy in a larger supercell of 120 atoms at four k-points", "program": "Our DFT code, after the semilocal runs in VASP 6.6.1, with our own scripts for the search, the relaxations and the size correction", "known_error": "As it's run here, 22 levels of single acceptors were 0.12 eV from measured ones on average, or 29% of their mean depth. It gave no value for 2 more, which may be the harder ones. The tests of the method as it's run here weren't blind: the calculation, and our rules for which values count, were refined after results on those cases had been seen, though nothing was fitted to them."}, "values": {"host_band_gap_eV": 1.44, "stable_charges": [1, 0, -1], "transition_levels": [{"charges": "+1/0", "above_valence_band_eV": 1.0, "below_conduction_band_eV": 0.44}, {"charges": "0/-1", "above_valence_band_eV": 1.3, "below_conduction_band_eV": 0.14}]}}, "DD-RSH-CAM": {"method": {"name": "DD-RSH-CAM supercell at one k-point, with the atoms relaxed from where r²SCAN+rVV10 left them after a search in PBEsol, and corrected for its size, with r²SCAN+rVV10's changes of energy in a larger supercell of 120 atoms at four k-points", "program": "Our DFT code, after the semilocal runs in VASP 6.6.1, with our own scripts for the search, the relaxations and the size correction", "known_error": "As it's run here, 20 levels of single acceptors were 0.53 eV from measured ones on average, or 122% of their mean depth, and mostly too deep. We count that as a miss. It gave no value for 4 more, which may be the harder ones. The tests of the method as it's run here weren't blind: the calculation, and our rules for which values count, were refined after results on those cases had been seen, though nothing was fitted to them."}, "values": {"host_band_gap_eV": 1.37, "stable_charges": [1, 0, -1], "transition_levels": [{"charges": "+1/0", "above_valence_band_eV": 0.96, "below_conduction_band_eV": 0.42}, {"charges": "0/-1", "above_valence_band_eV": 1.26, "below_conduction_band_eV": 0.11}]}}}, "agreement": "The functionals r²SCAN+rVV10, HSE06 and DD-RSH-CAM agree that this defect can turn positive (a donor level) or negative (an acceptor level), and that it is stable at a charge of +1, 0 and −1. A level counts here however deep it is, and needn't dope the crystal. Of the levels that can be compared, (+1/0) differs most: r²SCAN+rVV10, HSE06 and DD-RSH-CAM put it 68%, 69% and 70% of the way up their gaps, and differ by 2% of the gap. These results aren't independent: the hybrids start from r²SCAN+rVV10's structures and spins, or from each other's, and try no other charge, and r²SCAN+rVV10 takes HSE06's band edges.", "formation_energy_from_the_elements_in_mid_gap": {"about": "The guest comes from its element at 0 K, and any atom that it replaces returns to its own, so no compound limits their chemical potentials. The Fermi level is in the middle of HSE06's gap, and each method has its own lowest charge there. The elements have r²SCAN's structures and magnetic orders in each method, but for weak moments and moves worth under 0.05 eV, and any change that r²SCAN found in a larger supercell is added in each. Unless it's noted otherwise, the r²SCAN and rev-vdW-DF2 values are VASP's, shifted by our DFT code's difference from it on single points in r²SCAN. The HSE06 value comes from the same code and supercells as its levels, with no dispersion forces. The rev-vdW-DF2 value comes from single points in VASP on r²SCAN's structures and spins, at each charge within 0.5 eV of the lowest in r²SCAN. HSE06's and rev-vdW-DF2's formation energies haven't been checked against measurements.", "r²SCAN+rVV10": {"program": "VASP, shifted towards our DFT code", "charge": 1, "energy_eV": 3.68}, "HSE06": {"program": "our DFT code", "charge": 1, "energy_eV": 3.59, "by_charge_with_fermi_level_at_valence_band_top_eV": {"+1": 2.87, "0": 3.87, "−1": 5.17}}, "rev-vdW-DF2": {"program": "VASP, shifted towards our DFT code", "charge": 1, "energy_eV": 3.57}, "agreement": {"on_the_sign": "they agree", "spread_eV": 0.11, "spread_as_percent_of_the_mean_size": 3}}, "explaining_quantities": {"about": "These are for the first supercell, and the charges that came out stable, except those whose energy is only an estimate. Each functional relaxes from the last one's structure, and stops once it's predicted to gain under 8 meV more (16 in r²SCAN, after its first step), so distances may be a few hundredths of an Å off its own minimum, or still the last one's. One k-point can split bonds that should be equal, by as much as 6% for a soft centre in a narrow gap, and so a splitting of that size doesn't show a real distortion. A guest's move off its site may be false too. Orbitals are Kohn–Sham ones at the supercell's one k-point, which misses the band edges, and count from that functional's own valence-band top with no correction for the cell's charge, so they aren't transition levels. The nearest atoms needn't all be bonded.", "host_band_edges_on_r²SCAN+rVV10's_structure_with_the_mean_potentials_aligned": {"r²SCAN+rVV10": {"valence_band_top_eV": 0.0, "conduction_band_bottom_eV": 1.09}, "HSE06": {"valence_band_top_eV": -0.2, "conduction_band_bottom_eV": 1.21}}, "host_static_permittivity_in_r²SCAN_principal_values": [12.8, 101.4, 108.6], "r²SCAN+rVV10": {"moments_and_shares": "within VASP's atomic spheres", "nearest_atoms_of_the_replaced_atom_Å": {"Se": [2.6, 2.8, 2.81, 2.99, 3.0]}, "by_charge": {"+1": {"nearest_atoms_Å": {"Se": [1.86, 1.87, 1.87], "Sb": [3.27, 3.34]}, "guest_off_its_site_Å": 1.35, "largest_move_of_a_host_atom_Å": 0.54, "the_cell's_moment_μB": 0, "highest_filled_orbital": {"eV": -0.05, "percent_on_the_guest": 0}, "lowest_empty_orbital": {"eV": 0.97, "percent_on_the_guest": 24}}, "0": {"nearest_atoms_Å": {"Se": [1.9, 1.9, 1.9], "Sb": [3.32, 3.35]}, "guest_off_its_site_Å": 1.2, "largest_move_of_a_host_atom_Å": 0.53, "the_cell's_moment_μB": 1, "moment_on_the_guest_μB": 0.33, "highest_filled_orbital": {"eV": 0.54, "percent_on_the_guest": 24}, "lowest_empty_orbital": {"eV": 1.27, "percent_on_the_guest": 10}}, "-1": {"nearest_atoms_Å": {"Se": [1.9, 1.91, 1.93], "Sb": [3.49, 3.52]}, "guest_off_its_site_Å": 0.93, "largest_move_of_a_host_atom_Å": 0.58, "the_cell's_moment_μB": 0, "highest_filled_orbital": {"eV": 0.85, "percent_on_the_guest": 29}, "lowest_empty_orbital": {"eV": 1.37, "percent_on_the_guest": 0}}}}, "HSE06": {"moments_and_shares": "Hirshfeld's and Voronoi's, in our DFT code", "nearest_atoms_of_the_replaced_atom_Å": {"Se": [2.58, 2.79, 2.8, 2.97, 2.99]}, "by_charge": {"+1": {"nearest_atoms_Å": {"Se": [1.84, 1.86, 1.86], "Sb": [3.25, 3.32]}, "guest_off_its_site_Å": 1.35, "largest_move_of_a_host_atom_Å": 0.54, "the_cell's_moment_μB": 0, "highest_filled_orbital": {"eV": -0.05, "percent_on_the_guest": 0}, "lowest_empty_orbital": {"eV": 1.39, "percent_on_the_guest": 21}}, "0": {"nearest_atoms_Å": {"Se": [1.87, 1.89, 1.89], "Sb": [3.3, 3.32]}, "guest_off_its_site_Å": 1.2, "largest_move_of_a_host_atom_Å": 0.54, "the_cell's_moment_μB": 1, "moment_on_the_guest_μB": 0.44, "highest_filled_orbital": {"eV": 0.56, "percent_on_the_guest": 22}, "lowest_empty_orbital": {"eV": 1.66, "percent_on_the_guest": 13}}, "-1": {"nearest_atoms_Å": {"Se": [1.9, 1.9, 1.91], "Sb": [3.47, 3.49]}, "guest_off_its_site_Å": 0.91, "largest_move_of_a_host_atom_Å": 0.59, "the_cell's_moment_μB": 0, "highest_filled_orbital": {"eV": 0.86, "percent_on_the_guest": 30}, "lowest_empty_orbital": {"eV": 1.8, "percent_on_the_guest": 1}}}}, "DD-RSH-CAM": {"moments_and_shares": "Hirshfeld's and Voronoi's, in our DFT code", "nearest_atoms_of_the_replaced_atom_Å": {"Se": [2.58, 2.79, 2.8, 2.98, 3.0]}, "by_charge": {"+1": {"nearest_atoms_Å": {"Se": [1.84, 1.86, 1.86], "Sb": [3.26, 3.33]}, "guest_off_its_site_Å": 1.35, "largest_move_of_a_host_atom_Å": 0.54, "the_cell's_moment_μB": 0, "highest_filled_orbital": {"eV": -0.06, "percent_on_the_guest": 0}, "lowest_empty_orbital": {"eV": 1.33, "percent_on_the_guest": 20}}, "0": {"nearest_atoms_Å": {"Se": [1.88, 1.89, 1.89], "Sb": [3.31, 3.33]}, "guest_off_its_site_Å": 1.2, "largest_move_of_a_host_atom_Å": 0.54, "the_cell's_moment_μB": 1, "moment_on_the_guest_μB": 0.45, "highest_filled_orbital": {"eV": 0.51, "percent_on_the_guest": 21}, "lowest_empty_orbital": {"eV": 1.59, "percent_on_the_guest": 10}}, "-1": {"nearest_atoms_Å": {"Se": [1.9, 1.9, 1.92], "Sb": [3.49, 3.51]}, "guest_off_its_site_Å": 0.89, "largest_move_of_a_host_atom_Å": 0.59, "the_cell's_moment_μB": 0, "highest_filled_orbital": {"eV": 0.81, "percent_on_the_guest": 29}, "lowest_empty_orbital": {"eV": 1.71, "percent_on_the_guest": 1}}}}}, "structure": {"host": {"relaxed_in": "r²SCAN+rVV10", "relaxed_by": "our DFT code", "cell": {"a": 12.011, "b": 3.989, "c": 11.609}, "sites": [["Sb", "4c", 0.0304, 0.25, 0.171], ["Sb", "4c", 0.3552, 0.25, 0.9615], ["Se", "4c", 0.0531, 0.25, 0.6286], ["Se", "4c", 0.2104, 0.25, 0.3061], ["Se", "4c", 0.3721, 0.25, 0.5542]], "starting_structure": "a measured one from the Crystallography Open Database"}, "defect_in_r²SCAN+rVV10": {"supercell_vectors_Å": [[0.0, 0.0, -11.609], [0.0, -11.966, 0.0], [-12.011, 0.0, 0.0]], "the_16_nearest_atoms_from_the_guest_by_charge_Å": {"+1": [["Se", -0.93, 1.57, -0.38], ["Se", 1.86, -0.02, 0.17], ["Se", -0.97, -1.57, -0.31], ["Sb", 1.17, 1.96, -2.35], ["Sb", 1.18, -2.03, -2.37], ["Se", -0.15, -0.04, -3.52], ["Se", 0.73, -1.97, 3.31], ["Se", 0.74, 1.99, 3.34], ["Sb", -0.25, -3.86, 1.4], ["Sb", -0.25, 4.0, 1.39], ["Se", -3.05, 1.94, 2.34], ["Sb", 3.11, 2.02, 2.3], ["Sb", 3.12, -2.02, 2.31], ["Se", -3.08, -2.07, 2.34], ["Se", 2.1, -3.96, 0.28], ["Se", 2.11, 3.97, 0.29]], "0": [["Se", 1.89, 0.0, 0.07], ["Se", -0.9, 1.58, -0.52], ["Se", -0.91, -1.59, -0.51], ["Sb", 1.13, 1.98, -2.41], ["Sb", 1.13, -2.04, -2.4], ["Se", -0.13, -0.03, -3.65], ["Se", 0.72, 1.98, 3.16], ["Se", 0.72, -1.97, 3.17], ["Sb", -0.28, -3.88, 1.25], ["Sb", -0.28, 3.88, 1.26], ["Sb", 3.07, -1.96, 2.1], ["Sb", 3.08, 1.99, 2.09], ["Se", -3.08, 1.95, 2.2], ["Se", -3.1, -2.06, 2.19], ["Se", 2.05, -3.98, 0.12], ["Se", 2.06, 3.98, 0.13]], "-1": [["Se", -0.8, -1.55, -0.75], ["Se", -0.81, 1.56, -0.73], ["Se", 1.93, 0.01, -0.11], ["Sb", 1.17, 2.01, -2.6], ["Sb", 1.19, -2.06, -2.59], ["Se", 0.79, -1.98, 2.91], ["Se", 0.8, 1.98, 2.92], ["Se", -0.04, -0.03, -3.89], ["Sb", -0.24, 3.81, 1.01], ["Sb", -0.23, -3.82, 1.0], ["Sb", 3.11, -1.89, 1.78], ["Se", -3.02, 1.95, 1.94], ["Sb", 3.13, 1.95, 1.78], ["Se", -3.03, -2.05, 1.94], ["Se", 2.08, -3.98, -0.16], ["Se", 2.09, 3.99, -0.13]]}}}, "notes": {"on all the methods": ["Charges from +1 to −1 were calculated, in a supercell of 60 atoms whose images lie 11.6 Å apart. There, at one mean-value k-point, away from Γ, VASP relaxed 75 defect structures with PBEsol, and then, with r²SCAN+rVV10, the best at each charge that the defect held. A relaxation stops, often at its first step in the second functional, once it is predicted to gain under 4 meV more in the first or 8 meV in the second (16 after its first step), and that gain is counted. One that runs out of steps may have up to 50 meV left. The size correction (after Kumagai and Oba) uses a static permittivity of 13 to 109 by axis. Of the structures in PBEsol, 36 began from random distortions on the reported site, at charges of +1, 0 and −1. Where PBEsol left other forms near the best there, the lowest few were relaxed in r²SCAN+rVV10 too. Last, two in PBEsol began from the best structure of a nearby charge. That stage found no clearly lower state that is counted. Each of two sites of Sb had its own search through the charges. The numbers here are for the site Sb2, on which the defect costs least in r²SCAN+rVV10, to within 0.05 eV, at a charge of 0.", "The levels on the other site are only for information, and are from r²SCAN+rVV10's energies in the first supercell, counted from HSE06's valence-band top. On Sb1 it costs 0.02 eV less in mid-gap, and has (+1/−1) at 1.06 eV.", "Only the nearest neighbours are listed, so longer bonds may be left out.", "An element's sites are numbered in the order in which the structure lists them.", "Every value leaves out spin–orbit coupling, which in r²SCAN+rVV10 narrows the host's gap by 0.09 eV (8%).", "The host was relaxed with its symmetry kept. On a coarser k-mesh that both codes took, VASP's gap with the supercell's PAW files differs from our DFT code's in HSE06 by −0.030 eV (−2.1%), and in DD-RSH-CAM by −0.054 eV (−4.0%). The conduction-band bottom is set by our DFT code's gap, so depths below it from VASP's cells would change by as much against VASP's own.", "DD-RSH-CAM's share of exact exchange comes from the electronic permittivity in r²SCAN, and wasn't made self-consistent. Fitted to the screening in the random-phase approximation on r²SCAN's bands, its inverse range is 1.19 Å⁻¹.", "The search can still miss a lower structure. In 91 settled defects of a random sample, twelve further random starting structures at each charge that they held lowered the least energy at some Fermi level by over 0.1 eV in 11, in r²SCAN's first supercell. The median of those falls was 0.4 eV (17% of the gap), and the largest 1.9 eV. Counting unstable charges too, 27 of 424 states fell by over 0.1 eV. This record's values include no such further random structures.", "To scale any error here, 0.1 eV is 7.1% of this crystal's gap in HSE06. The tests and other runs of ours that the methods' notes cite mostly used earlier builds of the programs."], "on r²SCAN+rVV10": ["Aligned by the mean electrostatic potential, HSE06's valence-band top lies 0.21 eV below r²SCAN+rVV10's, and its conduction-band bottom 0.12 eV above r²SCAN+rVV10's, whose gap is 1.09 eV with the supercell's settings. Unless it is said below, a deep level stays put while those edges move, so its depth changes by that edge's shift.", "With r²SCAN+rVV10, VASP also relaxed the states that are stable or nearly so in a larger supercell, of 120 atoms whose images lie 16.7 Å apart, and corrected them likewise. That changed their energies by −0.13 eV at +1, −0.11 eV at 0 and −0.13 eV at −1. In that cell they and the perfect crystal were last relaxed with four k-points in place of one, which by itself changed their energies by up to 0.01 eV. The results include those changes, while the structures are the first cell's. Any other charge takes the change of the nearest one that was repeated. Counting from the valence-band top, the first cell alone gave (+1/0) at 0.94 eV; (0/−1) at 1.28 eV. A still larger cell might move the formation energy by up to as much again, either way.", "At a charge of −1, it has 3 Se at 1.90 to 1.93 Å, where Sb had 5 Se at 2.60 to 2.99 Å (of which 2 Se are now 3.61 Å away), and lies 0.9 Å off the site. At a charge of 0, with one unpaired electron and 56% of the atoms' spin on one C, it has 3 Se at 1.90 Å, where Sb had 5 Se at 2.60 to 2.99 Å (of which 2 Se are now 3.80 Å away), and lies 1.2 Å off the site. At a charge of +1, it has 3 Se at 1.87 Å, where Sb had 5 Se at 2.60 to 2.99 Å (of which 2 Se are now 3.92 to 3.95 Å away), and lies 1.3 Å off the site.", "The chemical potentials rest on energies at 0 K in r²SCAN+rVV10, by our DFT code, of the elements, the host and any competing phases, each relaxed within its symmetry and searched for lower magnetic states in small cells. Those phases were picked from lists of known and predicted crystals by earlier calculations and learned potentials' estimates, so one may have been missed. Unmeasured cells that seem to be only the host with a little of the guest weren't counted.", "The potentials depend on a compound of which our lists have no measured structure. If it isn't really so stable, the defect would usually cost less."], "on HSE06": ["Our DFT code then relaxed the perfect cell and three of the defect's structures in HSE06, on the same lattice but without dispersion forces. The perfect cell's atoms moved by up to 0.04 Å, which gained 0.14 eV, and the defect's structures were given the same moves beforehand. The valence-band top and the gap of 1.44 eV are HSE06's by our DFT code for the crystal's own cell, whose atoms were relaxed likewise, but on a k-mesh and with its symmetry kept. That widened the gap by 0.03 eV.", "At each structure's end our DFT code searched for a lower electronic state, with the net spin free. The atoms were held in that search, so it can miss a state that is lower only once they have moved. For the states that count it found none more than 0.03 eV lower.", "With r²SCAN+rVV10, VASP also relaxed the states that are stable or nearly so in a larger supercell, of 120 atoms whose images lie 16.7 Å apart, and corrected them likewise. That changed their energies by −0.13 eV at +1, −0.11 eV at 0 and −0.13 eV at −1. In that cell they and the perfect crystal were last relaxed with four k-points in place of one, which by itself changed their energies by up to 0.01 eV. HSE06 wasn't run in that cell, and its energies at those charges are given the same changes. Any other charge takes the change of the nearest one that was repeated.", "As the Fermi level rises through the gap, the defect's charge goes from +1 to 0, then −1. (+1/0) lies 1.00 eV above the valence-band top and 0.44 eV below the conduction-band bottom. (0/−1) lies 1.30 eV above the valence-band top and 0.14 eV below the conduction-band bottom.", "Counting from the valence-band top, the study from r²SCAN+rVV10's energies, in HSE06's gap of 1.41 eV on r²SCAN's structure, has (+1/0) at 0.96 eV; (0/−1) at 1.27 eV.", "At a charge of −1, it has 3 Se at 1.90 Å, where Sb had 5 Se at 2.57 to 2.98 Å (of which 2 Se are now 3.56 Å away), and lies 0.9 Å off the site. At a charge of 0, with one unpaired electron and 43% of the atoms' spin on one C, it has 3 Se at 1.89 Å, where Sb had 5 Se at 2.57 to 2.98 Å (of which 2 Se are now 3.78 Å away), and lies 1.2 Å off the site. At a charge of +1, it has 3 Se at 1.84 to 1.86 Å, where Sb had 5 Se at 2.57 to 2.98 Å (of which 2 Se are now 3.90 to 3.94 Å away), and lies 1.4 Å off the site.", "The defect's own relaxation in HSE06 gained 0.02 eV at +1, 0.02 eV at 0 and 0.03 eV at −1."], "on DD-RSH-CAM": ["Our DFT code then relaxed the perfect cell and three of the defect's structures in DD-RSH-CAM, on the same lattice but without dispersion forces. The perfect cell's atoms moved by up to 0.03 Å, which gained 0.07 eV, and the defect's structures were given the same moves beforehand. The valence-band top and the gap of 1.37 eV are DD-RSH-CAM's by our DFT code for the crystal's own cell, whose atoms were relaxed likewise, but on a k-mesh and with its symmetry kept. That widened the gap by 0.02 eV. DD-RSH-CAM's share of exact exchange falls from 100% at short range to 7% at long range, which is the inverse of the crystal's electronic permittivity, and is half way between at 0.4 Å.", "At each structure's end our DFT code searched for a lower electronic state, with the net spin free. The atoms were held in that search, so it can miss a state that is lower only once they have moved. For the states that count it found none more than 0.03 eV lower.", "With r²SCAN+rVV10, VASP also relaxed the states that are stable or nearly so in a larger supercell, of 120 atoms whose images lie 16.7 Å apart, and corrected them likewise. That changed their energies by −0.13 eV at +1, −0.11 eV at 0 and −0.13 eV at −1. In that cell they and the perfect crystal were last relaxed with four k-points in place of one, which by itself changed their energies by up to 0.01 eV. DD-RSH-CAM wasn't run in that cell, and its energies at those charges are given the same changes. Any other charge takes the change of the nearest one that was repeated.", "As the Fermi level rises through the gap, the defect's charge goes from +1 to 0, then −1. (+1/0) lies 0.96 eV above the valence-band top and 0.42 eV below the conduction-band bottom. (0/−1) lies 1.26 eV above the valence-band top and 0.11 eV below the conduction-band bottom.", "Counting from the valence-band top, the study from r²SCAN+rVV10's energies, in HSE06's gap of 1.4 eV, has (+1/0) at 0.96 eV; (0/−1) at 1.27 eV. That puts (+1/0) 0.45 eV and (0/−1) 0.14 eV below HSE06's conduction-band bottom.", "At a charge of −1, it has 3 Se at 1.91 Å, where Sb had 5 Se at 2.57 to 2.98 Å (of which 2 Se are now 3.57 Å away), and lies 0.9 Å off the site. At a charge of 0, with one unpaired electron and 45% of the atoms' spin on one C, it has 3 Se at 1.89 Å, where Sb had 5 Se at 2.57 to 2.98 Å (of which 2 Se are now 3.79 Å away), and lies 1.2 Å off the site. At a charge of +1, it has 3 Se at 1.85 Å, where Sb had 5 Se at 2.57 to 2.98 Å (of which 2 Se are now 3.92 to 3.96 Å away), and lies 1.4 Å off the site.", "The defect's own relaxation in DD-RSH-CAM gained 0.02 eV at +1, 0.02 eV at 0 and 0.03 eV at −1.", "The level (0/−1) lies so near the conduction-band bottom that the charge −1 may not be stable."]}, "run_times": ["HSE06 single point, with a search for lower states, in our DFT code (60 atoms): 369 s on 8 vCPUs (AMD EPYC).", "HSE06 relaxation, with a search for lower states, in our DFT code, 4 runs (60 atoms): 620 to 1,609 s each on 8 vCPUs (AMD EPYC, Intel Xeon).", "HSE06 band edges of the host in our DFT code, 2 runs (20 atoms): 50 to 68 s each on 16 vCPUs (Intel Xeon).", "HSE06 relaxation of the host's own cell in our DFT code (20 atoms): 90 s on 8 vCPUs (AMD EPYC).", "DD-RSH-CAM single point, with a search for lower states, in our DFT code (60 atoms): 619 s on 8 vCPUs (Intel Xeon).", "DD-RSH-CAM relaxation, with a search for lower states, in our DFT code, 4 runs (60 atoms): 449 to 1,078 s each on 8 vCPUs (AMD EPYC).", "DD-RSH-CAM band edges of the host in our DFT code, 2 runs (20 atoms): 86 to 98 s each on 16 vCPUs (AMD EPYC, Intel Xeon).", "DD-RSH-CAM relaxation of the host's own cell in our DFT code (20 atoms): 147 s on 8 vCPUs (AMD EPYC).", "HSE06 single point of a reference in our DFT code, 2 runs (2 to 4 atoms): 16 to 23 s each on 8 vCPUs (AMD EPYC).", "r²SCAN+rVV10 single point, with a search for lower states, in our DFT code, 4 runs (60 atoms): 101 to 276 s each on 8 vCPUs (Intel Xeon).", "r²SCAN+rVV10 single point of a reference in our DFT code, 2 runs (2 to 4 atoms): 10 s each on 8 vCPUs (AMD EPYC, Intel Xeon).", "G₀W₀ of the host in our DFT code (20 atoms): 87 s on 16 vCPUs (Intel Xeon).", "G₀W₀ of a doped supercell in our DFT code (60 atoms): 93 s on 16 vCPUs (Intel Xeon)."]}